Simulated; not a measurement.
{"material": "amorphous Ti₀.₆Sr₀.₄O₁.₆ on GaN", "family": "amorphous insulators on GaN and silicon carbide", "design": {"channel": "GaN", "host": "Ti", "guest": "Sr", "share": 0.4, "nitrogen": 0}, "what": "one cell of amorphous Ti₀.₆Sr₀.₄O₁.₆", "formula": "Sr16Ti24O64", "method": "Quenched from the melt with the learned potential PET-MAD, which also gave the vibrations, and relaxed with its cell in r²SCAN (our DFT code). The gap with vibrations is from one snapshot, so its difference from the gap at rest is noisy. A gap is at Γ. It passes over one filled level for every 20 anions, and up to as many empty ones that are spread over fewer than ten atoms. The optical permittivity is from r²SCAN in VASP.", "check_against_measurements": {"summary": "Barriers for holes were compared with 18 photoemission values from three groups, mostly of simple oxides on GaN. A change of insulator within one group's values was 0.63 eV off, against 1.03 eV for predicting no change, but among the metal oxides alone it was hardly better than predicting no change. Barriers for electrons failed the same check (1.6 eV off, no better than no change), and oxynitrides, the interface's own dipole and the other properties are unchecked.", "properties": {"barrier for holes": {"bar": "missed, with an error in a change of 0.63 eV, where 0.5 was allowed and predicting no change gives 1.03", "least_change_taken_as_resolved": "0.65 eV"}}, "failed": {"barrier for electrons": "an error in a change of 1.63 eV, against a bar of 0.50 and 1.60 for predicting no change"}}, "known_limit": "Against 12 measured cases on GaN and SiC, ten of this method's conduction edges were within about 0.8 eV, as often high as low. MgO's was about 3 eV too low, and that of an oxide of Al and Ti 1.5 eV too high. So a change in the barrier for electrons between insulators was no better than predicting none.", "caveats": ["By our own rule, a cell is partly crystallised if its cations' strongest Bragg peak is over half a perfect crystal's. Glassy ones have 0.15 to 0.4 of it, and some lie between.", "The hybrid's gaps of these glasses can miss those of real films by about 2 eV either way. Silica's is 9.9 eV against a measured 8.9 (Afanas'ev and Stesmans, 2000), and MgO's barriers on GaN are 2.3 eV for holes and 0.1 for electrons, against a measured 1.2 and 2.8 (Supardan and colleagues, 2019)."], "quench_ps": 14.7, "partly_crystallised": false, "density_g_cm3": 3.883, "optical_permittivity_zz": 3.72, "gap_ev": {"r2scan": 3.624, "hse06": 4.842, "dielectric_dependent_pbe0": 5.796, "dielectric_dependent_pbe0_with_vibrations": 5.674}, "cations": {"Sr": {"anions_around": 6.938, "median_bond_angstrom": 2.602}, "Ti": {"anions_around": 5.083, "median_bond_angstrom": 1.905}}, "largest_force_left_ev_angstrom": 0.048, "structure_from_learned_potential": {"lattice_angstrom": [[11.553, 0.0, 0.0], [0.0, 11.553, 0.0], [0.0, 0.0, 11.553]], "sites_fractional": [["O", 0.0158, 0.1021, 0.6852], ["O", 0.4205, 0.3884, 0.5559], ["Ti", 0.4762, 0.2402, 0.5864], ["O", 0.063, 0.3097, 0.9593], ["Sr", 0.1756, 0.8325, 0.2955], ["Ti", 0.6565, 0.5835, 0.7702], ["O", 0.198, 0.5102, 0.8988], ["O", 0.7364, 0.0662, 0.3526], ["Ti", 0.3745, 0.6943, 0.0896], ["O", 0.7134, 0.5406, 0.6288], ["O", 0.2266, 0.3581, 0.1109], ["Ti", 0.223, 0.755, 0.6207], ["Ti", 0.651, 0.0442, 0.4814], ["O", 0.8684, 0.098, 0.1182], ["O", 0.3403, 0.0053, 0.2897], ["Ti", 0.1721, 0.1438, 0.6097], ["Sr", 0.9713, 0.5102, 0.8639], ["O", 0.3305, 0.7779, 0.7356], ["Ti", 0.4471, 0.788, 0.8492], ["O", 0.7565, 0.6073, 0.0602], ["Ti", 0.6758, 0.5839, 0.315], ["Ti", 0.7073, 0.4487, 0.0439], ["Sr", 0.8498, 0.8484, 0.3196], ["Sr", 0.3687, 0.9848, 0.5042], ["O", 0.9247, 0.92, 0.9938], ["Ti", 0.6751, 0.7406, 0.0681], ["O", 0.3129, 0.0977, 0.039], ["O", 0.5687, 0.36, 0.0756], ["Ti", 0.8817, 0.7916, 0.8656], ["O", 0.13, 0.8799, 0.0756], ["O", 0.0441, 0.6631, 0.4201], ["Ti", 0.0623, 0.7219, 0.0693], ["O", 0.7226, 0.0655, 0.6143], ["Sr", 0.6692, 0.9261, 0.753], ["O", 0.2388, 0.5978, 0.5896], ["O", 0.0152, 0.7211, 0.9153], ["Ti", 0.3832, 0.1082, 0.1824], ["Sr", 0.6218, 0.2499, 0.2766], ["O", 0.3622, 0.3043, 0.9514], ["O", 0.011, 0.5188, 0.624], ["O", 0.0458, 0.4043, 0.4388], ["Sr", 0.1934, 0.3105, 0.322], ["Sr", 0.8867, 0.6756, 0.5799], ["O", 0.6927, 0.057, 0.9234], ["Sr", 0.9413, 0.5127, 0.2578], ["O", 0.739, 0.8256, 0.9385], ["O", 0.3286, 0.7802, 0.9648], ["Sr", 0.9372, 0.139, 0.3902], ["O", 0.6213, 0.7022, 0.2271], ["O", 0.1838, 0.9735, 0.6392], ["O", 0.1837, 0.158, 0.8507], ["O", 0.8196, 0.6631, 0.7942], ["Ti", 0.0217, 0.9955, 0.1106], ["Ti", 0.9946, 0.3612, 0.5943], ["O", 0.5801, 0.7282, 0.7781], ["O", 0.8898, 0.8893, 0.7436], ["O", 0.5321, 0.221, 0.7276], ["O", 0.4, 0.2681, 0.2218], ["O", 0.1359, 0.2979, 0.6566], ["Ti", 0.9484, 0.243, 0.0717], ["O", 0.5669, 0.5471, 0.4275], ["O", 0.6853, 0.4752, 0.8871], ["O", 0.528, 0.7236, 0.0109], ["Ti", 0.2076, 0.2244, 0.9907], ["Sr", 0.3785, 0.6281, 0.4072], ["O", 0.3335, 0.1639, 0.6111], ["O", 0.8302, 0.3564, 0.0366], ["O", 0.467, 0.9381, 0.8417], ["O", 0.802, 0.6406, 0.3789], ["O", 0.7165, 0.4548, 0.2327], ["Ti", 0.1204, 0.5455, 0.4779], ["O", 0.9714, 0.7359, 0.1876], ["Sr", 0.5414, 0.8991, 0.2649], ["Sr", 0.5015, 0.1382, 0.9196], ["O", 0.1431, 0.1473, 0.461], ["Sr", 0.749, 0.2498, 0.7066], ["O", 0.2781, 0.8004, 0.4803], ["Sr", 0.307, 0.4361, 0.7325], ["O", 0.0721, 0.7812, 0.6597], ["O", 0.9174, 0.1497, 0.9042], ["O", 0.5205, 0.1403, 0.4605], ["Ti", 0.4077, 0.3697, 0.0867], ["O", 0.53, 0.0824, 0.1528], ["O", 0.0136, 0.9724, 0.2613], ["Ti", 0.7807, 0.9892, 0.027], ["O", 0.5805, 0.9047, 0.4765], ["O", 0.3837, 0.7582, 0.2275], ["O", 0.3786, 0.5269, 0.0839], ["O", 0.9806, 0.2932, 0.2126], ["Ti", 0.0185, 0.2125, 0.8158], ["O", 0.0383, 0.5433, 0.0697], ["O", 0.2247, 0.5126, 0.361], ["Sr", 0.2242, 0.9446, 0.8804], ["O", 0.209, 0.6617, 0.1163], ["O", 0.9476, 0.9266, 0.5038], ["Ti", 0.5742, 0.4655, 0.5679], ["O", 0.8788, 0.2795, 0.5373], ["O", 0.5186, 0.5134, 0.7167], ["O", 0.097, 0.1343, 0.085], ["Ti", 0.0132, 0.9386, 0.6389], ["O", 0.6301, 0.3257, 0.542], ["O", 0.9341, 0.3354, 0.7559], ["Ti", 0.191, 0.5057, 0.0481], ["O", 0.7168, 0.8884, 0.1428]]}, "structure_after_r2scan": {"lattice_angstrom": [[11.862, -0.24, -0.025], [-0.24, 11.433, 0.088], [-0.025, 0.088, 11.278]], "sites_fractional": [["O", 0.0119, 0.0982, 0.6805], ["O", 0.4252, 0.401, 0.5483], ["Ti", 0.472, 0.2476, 0.5775], ["O", 0.0632, 0.3066, 0.954], ["Sr", 0.1746, 0.8285, 0.3055], ["Ti", 0.6586, 0.5816, 0.7762], ["O", 0.2019, 0.517, 0.8924], ["O", 0.7217, 0.0627, 0.348], ["Ti", 0.3733, 0.6971, 0.1009], ["O", 0.7095, 0.5585, 0.6267], ["O", 0.2301, 0.3578, 0.1035], ["Ti", 0.221, 0.7453, 0.6324], ["Ti", 0.6423, 0.0477, 0.4829], ["O", 0.8745, 0.0984, 0.126], ["O", 0.3384, 0.0016, 0.2975], ["Ti", 0.1669, 0.149, 0.6043], ["Sr", 0.9795, 0.5073, 0.856], ["O", 0.3279, 0.7838, 0.7445], ["Ti", 0.449, 0.7932, 0.8574], ["O", 0.7334, 0.607, 0.0447], ["Ti", 0.6843, 0.5852, 0.3131], ["Ti", 0.708, 0.4428, 0.0384], ["Sr", 0.8444, 0.8398, 0.3073], ["Sr", 0.3692, 0.9827, 0.5192], ["O", 0.9289, 0.9179, 0.9952], ["Ti", 0.675, 0.7521, 0.0629], ["O", 0.3083, 0.0964, 0.038], ["O", 0.5655, 0.3604, 0.0699], ["Ti", 0.8854, 0.7909, 0.8684], ["O", 0.1292, 0.8771, 0.0811], ["O", 0.0543, 0.6642, 0.4192], ["Ti", 0.0637, 0.7147, 0.0715], ["O", 0.7232, 0.0708, 0.6119], ["Sr", 0.6732, 0.9177, 0.7443], ["O", 0.2348, 0.5886, 0.6034], ["O", 0.0185, 0.7225, 0.9152], ["Ti", 0.3779, 0.1064, 0.185], ["Sr", 0.6147, 0.2537, 0.2749], ["O", 0.3617, 0.3052, 0.942], ["O", 0.0052, 0.5158, 0.6242], ["O", 0.045, 0.4049, 0.4338], ["Sr", 0.19, 0.3115, 0.3179], ["Sr", 0.8938, 0.6776, 0.5805], ["O", 0.6974, 0.0678, 0.911], ["Sr", 0.9383, 0.5029, 0.259], ["O", 0.7444, 0.8331, 0.9309], ["O", 0.3361, 0.7963, 0.9772], ["Sr", 0.9256, 0.1322, 0.386], ["O", 0.6548, 0.7213, 0.2339], ["O", 0.1812, 0.9822, 0.6377], ["O", 0.1761, 0.153, 0.8476], ["O", 0.8212, 0.6591, 0.8006], ["Ti", 0.025, 0.9912, 0.1128], ["Ti", 0.9885, 0.3579, 0.5906], ["O", 0.5752, 0.7203, 0.7942], ["O", 0.8931, 0.8849, 0.7393], ["O", 0.5223, 0.2187, 0.7213], ["O", 0.3957, 0.2695, 0.2195], ["O", 0.1285, 0.3, 0.6578], ["Ti", 0.9499, 0.2435, 0.0729], ["O", 0.5709, 0.5568, 0.4214], ["O", 0.6951, 0.4531, 0.8753], ["O", 0.5262, 0.743, 0.0283], ["Ti", 0.2055, 0.2204, 0.9891], ["Sr", 0.3832, 0.6252, 0.4311], ["O", 0.3247, 0.1795, 0.5943], ["O", 0.8329, 0.3546, 0.0435], ["O", 0.4805, 0.9413, 0.8341], ["O", 0.8105, 0.6304, 0.3836], ["O", 0.7169, 0.4537, 0.2304], ["Ti", 0.1229, 0.5434, 0.478], ["O", 0.9637, 0.7229, 0.1822], ["Sr", 0.5467, 0.9033, 0.263], ["Sr", 0.5063, 0.1379, 0.9228], ["O", 0.1253, 0.1528, 0.4557], ["Sr", 0.7402, 0.2534, 0.7108], ["O", 0.277, 0.7964, 0.4919], ["Sr", 0.3121, 0.4228, 0.7365], ["O", 0.0761, 0.7814, 0.668], ["O", 0.9185, 0.1368, 0.9102], ["O", 0.5175, 0.1438, 0.457], ["Ti", 0.4067, 0.3712, 0.0803], ["O", 0.5207, 0.0857, 0.151], ["O", 0.0127, 0.9634, 0.2654], ["Ti", 0.7918, 0.0019, 0.0126], ["O", 0.5683, 0.907, 0.49], ["O", 0.3929, 0.75, 0.2448], ["O", 0.3808, 0.5307, 0.0782], ["O", 0.9879, 0.2925, 0.2156], ["Ti", 0.0151, 0.206, 0.8141], ["O", 0.0455, 0.5376, 0.0686], ["O", 0.2296, 0.5148, 0.3667], ["Sr", 0.2181, 0.9372, 0.881], ["O", 0.2125, 0.6631, 0.1202], ["O", 0.9465, 0.9135, 0.5005], ["Ti", 0.5781, 0.4722, 0.5664], ["O", 0.8706, 0.2822, 0.5291], ["O", 0.5254, 0.5056, 0.7218], ["O", 0.1004, 0.1351, 0.0911], ["Ti", 0.0162, 0.9358, 0.6354], ["O", 0.6284, 0.3326, 0.5389], ["O", 0.9299, 0.3255, 0.7549], ["Ti", 0.1955, 0.5079, 0.0449], ["O", 0.7184, 0.9071, 0.1308]]}, "run_times": ["r²SCAN and HSE06 on the channel's crystal in our DFT code (4 atoms): 11 s on 16 vCPUs (Intel Xeon).", "melt, quench and vibrations of the glass with PET-MAD, 6 runs (104 atoms): 2,027 to 2,237 s each on 4 vCPUs (AMD EPYC).", "r²SCAN relaxation of the glass in our DFT code, 6 runs (104 atoms): 113 to 345 s each on 16 vCPUs (AMD EPYC).", "levels of the glass in our DFT code, once with HSE06 and twice with dielectric-dependent PBE0, 6 runs (104 atoms): 245 to 674 s each on 16 vCPUs (AMD EPYC, Intel Xeon).", "melt and quench of the insulator on the channel with PET-MAD, 10 runs (281 atoms): 1,000 to 1,819 s each on 16 vCPUs (AMD EPYC).", "r²SCAN relaxation of the stack in our DFT code, 10 runs (371 atoms): 382 to 2,041 s each on 16 vCPUs (AMD EPYC, Intel Xeon)."]}